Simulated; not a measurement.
{"step": "Ge–H + H₂O → Ge–OH + H₂", "site": "a dangling bond on Ge, backed by two Ge and one O", "place": "0.4 Å into the Ge from interface 2, the lower (001) face of Ge under HfO₂", "stack": "HfO₂ on Ge(001)", "series": ["a molecule that takes the H off one passivated site (at H105, a dangling bond on Ge, backed by two Ge and one O) in a stack of HfO₂ on Ge(001), by the molecule", "the step X–H + H₂O → X–OH + H₂ (X is the site's own atom), at the dangling bonds in a stack of HfO₂ on Ge(001)"], "model": "The clean cell has 215 atoms and is 11.4 × 11.4 Å in the plane. It repeats 15 Å of Ge and 13 Å of amorphous HfO₂, with no vacuum. The cell is a periodic stack of 15 Å of Ge(001), at its own r²SCAN lattice in the plane, and 13 Å of amorphous HfO₂, of about 10.0 g/cm³. The channel's two faces have 24 Ge–O and 4 Ge–H bonds, and 2 Ge–Ge between their own atoms. The film has just enough oxygen to close every shell. The learned potentials NEP89 and PET-MAD melted the film and cooled it over about 160 ps, with restraints that kept the faces' chosen bonds, the layers and a small dipole, and kept it from crystallising. It was chosen from several such quenches for a clean gap and a weak field in the channel, in r²SCAN. r²SCAN made and undid 12 defects in it, to let it settle, and relaxed its atoms and its period. A real interface has many local structures, and this is only one model.", "method": "Plane-wave PAW DFT in our DFT code, with waves that fade out about a cutoff of 510 eV and end at 561, the one k-point (¼, ¼, ¼) and 0.01 eV of Gaussian smearing. A model of springs sketched routes for this step, with its possible partners and the sides from which they meet. A learned potential followed those, and proposed 4 routes. The meta-GGA r²SCAN took a single point at each one's top, and relaxed the ends of the lowest 2, with all atoms free in a fixed lattice. It ran a climbing-image nudged elastic band of five inner images on 1 of them. The screened hybrid HSE06 then relaxed that route's ends and band again. The values in the double range-separated hybrid HISS are single points on HSE06's structures. The values in r²SCAN+rVV10 and the GGA RPBE are single points on r²SCAN's structures. The periodic images of each stage's fitted dipole are removed by this study's own model of layered dielectrics. Every functional's start, top and end were solved with a search for lower electronic states. This is one step at one site of one model, and another mechanism can be lower. The energies have no vibrations, tunnelling or temperature.", "known_errors": "Against 10 measured activation energies of H₂'s reaction with dangling bonds and of the H's loss, with zero-point terms, HSE06 was 0.35 eV off on average (16% of their size). That missed our marks, but beat predicting no change between like cases. The others' mean misses were: HISS 0.36 eV (17%), r²SCAN 0.39 eV (18%). At the Si and Ge of a channel, its barriers counted from H₂ in the gas were on average 0.33 eV too low (21%), and its energies to free an H atom 0.48 eV too high (18%). Some of the measured barriers count from H₂ dissolved in the oxide, which could move that first error by 0.1 eV (6%) either way. Those are all in Si, SiGe, SiC or SiO₂, and no other material's, passivant's or step's energy was checked. In 162 cases drawn at random, a wider search from another seed found a top over 0.1 eV lower in r²SCAN for 11, by up to 1.05 eV (65% of its barrier). In 124 cases, VASP's r²SCAN barrier on the same structures differed by 0.01 eV on average (0.9%).", "notes": ["In HSE06 and r²SCAN the program warned that an end may lie above its minimum, which would make the barrier from it too low.", "In HSE06 and r²SCAN an atom over 5 Å away moves by over 0.4 Å between the ends, so the energies may include a change in the stack itself.", "In HSE06 the path from the end has to climb at least 0.90 eV out of a well past the top, which is more than its barrier. So no rate is given that way.", "In HSE06 the path passes a well of at least 0.90 eV, so it is more than one step, and only one of its tops was climbed.", "In HSE06 the path dips at least 0.90 eV under its start on that side of the top, so the barrier from that dip is higher.", "In r²SCAN the path from the end has to climb at least 0.97 eV out of a well past the top, which is more than its barrier. So no rate is given that way.", "In r²SCAN the path passes a well of at least 0.97 eV, so it is more than one step, and only one of its tops was climbed.", "In r²SCAN the path dips at least 0.97 eV under its start on that side of the top, so the barrier from that dip is higher.", "The two paths differ in whether O116–Hf188, O150–Hf197 and Hf119–O192 change, so some of the functionals' spread may come from that.", "In RPBE the top's final energy lies 0.02 eV under an end's, which stands for it."], "conventions": "The reaction energy is the end's less the start's. Each is this route's own local minimum, with the reactants or the products side by side, and their lowest form can lie well under it. Atoms keep their numbers in the clean stack, but for added ones and the site's own H, which follow those, and z runs across the layers. Each near atom is given in one periodic image, so a bond may cross the cell's edge. An IAO charge is an atom's charge in our DFT code's intrinsic atomic orbitals.", "bonds_in_HSE06": {"broken": ["Ge3–H216", "O93–Hf137", "O116–Hf188", "O150–Hf197", "O217–H219"], "formed": ["Ge3–O217", "H216–H219"]}, "barrier_eV": {"HSE06": 0.31, "HISS": 0.47, "r²SCAN": 0.13, "r²SCAN+rVV10": 0.14, "RPBE": 0.0}, "reverse_barrier_eV": {"HSE06": 0.4, "HISS": 0.47, "r²SCAN": 0.38, "r²SCAN+rVV10": 0.37, "RPBE": 0.42}, "reaction_energy_eV": {"HSE06": -0.09, "HISS": 0.0, "r²SCAN": -0.25, "r²SCAN+rVV10": -0.22, "RPBE": -0.42}, "eV over the neutral passivated site alone and H₂O in the gas": {"start": {"HSE06": 0.13, "HISS": -0.04, "r²SCAN": -0.01, "r²SCAN+rVV10": -0.26, "RPBE": 0.97}, "top": {"HSE06": 0.44, "HISS": 0.43, "r²SCAN": 0.11, "r²SCAN+rVV10": -0.12, "RPBE": 0.97}, "end": {"HSE06": 0.04, "HISS": -0.04, "r²SCAN": -0.26, "r²SCAN+rVV10": -0.49, "RPBE": 0.56}}, "agreement_of_the_functionals": {"spread_of_the_barrier": "0.47 eV, or 152% of HSE06's barrier", "all_give_the_reaction_energy_one_sign": true}, "paths": {"HSE06": {"distance_along_it_angstrom": [0.0, 1.73, 4.59, 5.48, 7.8, 10.38, 11.62], "uncorrected_energy_eV": [0.0, -0.36, -0.78, -0.82, -0.9, 0.33, -0.09], "lengths_angstrom": {"Ge3–H216": [1.51, 1.53, 1.54, 1.54, 1.55, 1.99, 2.52], "Ge3–O217": [2.56, 1.99, 1.84, 1.84, 1.82, 1.79, 1.76], "O93–Hf137": [2.43, 3.27, 3.2, 2.6, 3.13, 3.28, 3.28], "O116–Hf188": [2.46, 2.87, 2.91, 2.74, 2.84, 2.88, 2.89], "O150–Hf197": [2.61, 2.97, 2.92, 2.65, 2.85, 2.94, 2.94], "H216–H219": [1.99, 1.96, 2.47, 2.48, 1.82, 0.93, 0.75], "O217–H219": [1.02, 1.94, 1.62, 1.65, 2.86, 2.37, 2.74]}}, "r²SCAN": {"distance_along_it_angstrom": [0.0, 2.01, 4.92, 6.1, 8.39, 11.08, 12.3], "uncorrected_energy_eV": [0.0, -0.42, -0.85, -0.88, -0.97, 0.15, -0.24], "lengths_angstrom": {"Ge3–H216": [1.51, 1.53, 1.54, 1.54, 1.55, 1.97, 2.53], "Ge3–O217": [2.56, 1.99, 1.86, 1.85, 1.82, 1.8, 1.77], "O93–Hf137": [2.54, 3.22, 3.16, 2.56, 3.02, 3.26, 3.26], "Hf119–O192": [2.38, 3.16, 2.95, 2.31, 2.36, 3.15, 3.1], "H216–H219": [2.0, 1.93, 2.44, 2.45, 1.84, 0.92, 0.75], "O217–H219": [1.03, 2.01, 1.64, 1.64, 2.84, 2.38, 2.73]}}}, "hydrogen's_vibrations_in_r²SCAN": {"moving_atoms_with_all_others_held": ["H216", "H219"], "harmonic_modes_per_cm": {"start": [549, 826, 992, 1393, 2206, 2420], "top": ["568i", 494, 861, 1248, 1319, 1918], "end": [214, 346, 437, 534, 565, 4235]}, "zero_point_energy_to_add_eV": {"barrier": {"H": -0.158, "D": -0.112}, "reverse_barrier": {"H": -0.03, "D": -0.022}, "reaction_energy": {"H": -0.127, "D": -0.09}}}, "electrons_in_HSE06": {"gap of Ge, eV": 0.67, "start": {"iao_charges": {"H216": -0.03, "O217": -0.73, "H218": 0.39, "H219": 0.37, "Ge3": 0.56}}, "top": {"iao_charges": {"H216": -0.2, "O217": -0.73, "H218": 0.37, "H219": 0.2, "Ge3": 0.81}}, "end": {"iao_charges": {"H216": -0.02, "O217": -0.76, "H218": 0.37, "H219": 0.05, "Ge3": 0.87}}}, "ends_in_HSE06": {"start": [{"atom": "H216", "bonds_angstrom": {"Ge3": 1.509}}, {"atom": "O217", "bonds_angstrom": {"H218": 0.972, "H219": 1.023, "Hf185": 2.384}, "bond_angles_degrees": [90.5, 104.0, 128.6]}, {"atom": "H218", "bonds_angstrom": {"O217": 0.972}}, {"atom": "H219", "bonds_angstrom": {"O217": 1.023}}, {"atom": "Ge3", "bonds_angstrom": {"H216": 1.509, "O100": 1.857, "Ge16": 2.439, "Ge11": 2.459}, "bond_angles_degrees": [101.0, 106.5, 109.0, 109.8, 114.0, 116.2]}], "end": [{"atom": "H216", "bonds_angstrom": {"H219": 0.752}}, {"atom": "O217", "bonds_angstrom": {"H218": 1.022, "Ge3": 1.761, "Hf185": 2.499}, "bond_angles_degrees": [105.2, 119.8, 134.9]}, {"atom": "H218", "bonds_angstrom": {"O217": 1.022}}, {"atom": "H219", "bonds_angstrom": {"H216": 0.752}}, {"atom": "Ge3", "bonds_angstrom": {"O217": 1.761, "O100": 1.835, "Ge11": 2.472, "Ge16": 2.515}, "bond_angles_degrees": [81.7, 107.9, 108.7, 110.7, 111.3, 131.9]}]}, "near_atoms_in_HSE06_angstrom": {"start": {"H219": [-0.67, 1.35, -1.04], "H216": [-1.73, 0.03, 0.0], "O168": [0.35, 0.28, -1.46], "H218": [-0.67, 2.92, -1.13], "O217": [-1.18, 2.19, -0.75], "Ge3": [-2.27, 0.85, 1.15], "Hf149": [-0.31, -1.56, -1.87], "O106": [0.74, -2.41, -0.36], "O209": [-2.12, -1.7, -1.23], "Hf182": [1.96, 1.57, -1.71], "O104": [1.6, 2.65, -0.04], "Ge4": [1.38, -2.8, 1.18], "Ge11": [-0.6, 2.04, 2.51], "Ge12": [2.31, -0.93, 2.47], "O161": [0.69, 2.43, -3.06], "Ge2": [0.78, 3.55, 1.17], "Ge20": [0.89, 0.59, 3.81], "Ge16": [-3.52, -0.84, 2.37], "O100": [-3.43, 2.09, 0.41], "Ge9": [-0.47, -3.73, 2.46], "O114": [-2.74, 1.71, -3.04], "O213": [-1.34, 3.93, -2.42], "Ge19": [-1.97, -2.23, 3.73], "Hf185": [-3.19, 3.09, -1.64], "Hf147": [-1.12, 2.56, -4.0], "O102": [-0.3, 4.78, 0.38], "Hf112": [-3.85, -2.02, -2.17], "Ge6": [-4.46, 3.36, 1.24], "O206": [1.22, 5.48, -2.38], "Hf162": [-0.78, -5.52, -2.23], "O150": [-2.68, -1.23, -7.28], "O116": [0.52, 1.18, -8.54], "Hf197": [-0.84, -2.91, -8.05], "Hf188": [2.3, 2.53, -9.58], "Hf137": [0.74, 5.44, -9.52], "O93": [1.8, -4.45, -11.15]}, "top, those over 0.1 Å from the start": {"H219": [0.0, 0.0, 0.0], "H216": [-0.43, -0.09, 0.82], "O168": [0.39, 0.12, -1.28], "H218": [-0.91, 1.04, -1.11], "O217": [-1.7, 1.49, -0.71], "Ge3": [-2.05, 1.05, 0.99], "Hf149": [-0.35, -1.7, -1.88], "O106": [0.75, -2.57, -0.42], "Ge11": [-0.55, 2.19, 2.56], "O161": [0.67, 2.3, -3.05], "Ge16": [-3.36, -0.76, 2.14], "O100": [-3.45, 2.29, 0.52], "O114": [-2.84, 1.7, -3.07], "O213": [-1.35, 3.74, -2.25], "Ge19": [-1.92, -2.15, 3.66], "Hf185": [-3.23, 3.03, -1.57], "Hf147": [-1.17, 2.49, -3.94], "Ge6": [-4.51, 3.52, 1.29], "O206": [1.12, 5.39, -2.36], "Hf162": [-0.88, -5.66, -2.23], "O150": [-2.8, -1.19, -7.2], "O116": [0.26, 1.06, -8.42], "Hf197": [-0.74, -3.07, -8.13], "Hf188": [2.38, 2.56, -9.65], "Hf137": [0.68, 5.31, -9.3], "O93": [2.08, -4.1, -11.54]}, "end, those over 0.1 Å from the start": {"H219": [-0.12, -0.42, 0.73], "H216": [-0.52, -0.71, 1.3], "O168": [0.38, 0.15, -1.43], "H218": [-0.83, 0.89, -0.97], "O217": [-1.67, 1.38, -0.63], "Ge3": [-2.2, 1.15, 1.03], "Hf149": [-0.33, -1.66, -1.88], "O106": [0.81, -2.55, -0.44], "Ge11": [-0.54, 2.17, 2.55], "Ge16": [-3.39, -0.76, 2.16], "O100": [-3.47, 2.37, 0.51], "O213": [-1.37, 3.75, -2.25], "Ge19": [-1.92, -2.15, 3.66], "Hf147": [-1.16, 2.49, -3.93], "Ge6": [-4.56, 3.59, 1.29], "O206": [1.14, 5.4, -2.36], "Hf162": [-0.85, -5.64, -2.23], "O150": [-2.8, -1.18, -7.21], "O116": [0.25, 1.06, -8.42], "Hf197": [-0.74, -3.07, -8.13], "Hf188": [2.39, 2.57, -9.66], "Hf137": [0.69, 5.32, -9.31], "O93": [2.09, -4.09, -11.55]}}, "run_times": ["r²SCAN relaxation in our DFT code (215 atoms): 202 s on 16 vCPUs (AMD EPYC).", "r²SCAN single point with a search for lower states in our DFT code, 4 runs (215 to 218 atoms): 225 to 367 s each on 32 vCPUs (AMD EPYC, AMD EPYC 9755, Intel Xeon).", "sketches of the reaction's routes from a model of springs: 3 s on 2 vCPUs (AMD EPYC).", "searches for saddles and their ends with a learned potential, and not DFT (218 atoms): 139 s on one shared H100.", "r²SCAN single point in our DFT code, 4 runs (218 atoms): 125 to 530 s each on 16 vCPUs (Intel Xeon).", "r²SCAN relaxation of a reaction's end in our DFT code, 6 runs (218 atoms): 224 to 542 s each on 16 vCPUs (AMD EPYC, AMD EPYC 9755, Intel Xeon, Intel Xeon 6975P-C).", "r²SCAN elastic band in our DFT code (218 atoms): 1,146 s on 32 vCPUs (AMD EPYC).", "HSE06 relaxation in our DFT code (215 atoms): 27 s on one H200.", "HSE06 single point with a search for lower states in our DFT code (215 atoms): 64 s on one H200.", "HSE06 relaxation of a reaction's end in our DFT code, 2 runs (218 atoms): 743 to 874 s each on 32 vCPUs (AMD EPYC, Intel Xeon).", "HSE06 elastic band in our DFT code (218 atoms): 181 s on one H100.", "HSE06 single point with a search for lower states in our DFT code, 3 runs (218 atoms): 68 s each on one H100.", "HISS single point with a search for lower states in our DFT code, 3 runs (218 atoms): 85 to 89 s each on one H100.", "HISS single point with a search for lower states in our DFT code (215 atoms): 97 s on one H200.", "RPBE single point with a search for lower states in our DFT code, 4 runs (215 to 218 atoms): 106 to 189 s each on 32 vCPUs (AMD EPYC, AMD EPYC 9755, Intel Xeon).", "r²SCAN+rVV10 single point with a search for lower states in our DFT code, 4 runs (215 to 218 atoms): 145 to 372 s each on 32 vCPUs (AMD EPYC, AMD EPYC 9755, Intel Xeon).", "r²SCAN displacements of hydrogen in our DFT code, 3 runs (218 atoms): 917 to 2,186 s each on 16 vCPUs (Intel Xeon, Intel Xeon 6975P-C, Intel Xeon Platinum 8259CL)."]}